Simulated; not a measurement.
{"formula": "Hf2CoIrSb2", "space_group": "Pm", "property": "relaxed structure and formation energy", "method": {"name": "r²SCAN", "program": "dft", "known_error": "On compounds other than oxides and halides in our tests, it missed measured formation enthalpies by 0.06 eV per atom and volumes by 1.6% on average. Its competing phases and elements may have used any of our builds. Put on one zero, their energies agreed within 0.13 meV per atom in nine of ten, but about one magnetic run in fifty ended in another state."}, "notes": ["A learned potential took the relaxation's first steps, and DFT finished it. No distortion of lower symmetry was looked for, except any that an order of spins or orbitals brings, so the crystal may be unstable against one.", "The values with spin–orbit coupling rest on a further run, with no atom moved. All the others leave it out.", "The hull is built from a list of measured and predicted phases of these elements, in the same method. Most of those were relaxed by a learned potential and then loosely by DFT, which in a few left the potential's cell as it was.", "In our tests the cohesive energies of 22 transition metals missed by 0.4 eV per atom on average, and a compound carries its elements' errors in proportion.", "A label such as Hf1 counts that element's sites, in the structure's order.", "Our list of phases has no other structure of this formula, so none was compared.", "r²SCAN puts the magnetic metals Cr, Fe and Co too low in energy beside many of their compounds, so one that has been made can seem unstable, most of all where that element is among its competing phases. In our tests, the formation energies of CoSb, Co₂P, Zr₂Co, HfCo₂, FeGe, FeSi and Cr₃Si lay about 0.1 to 0.2 eV per atom above measured ones, but those of Pt's alloys with Cr or Fe (CrPt₃, FePt, FePt₃ and Fe₃Pt) lay about as far below.", "With spin–orbit coupling a gap in r²SCAN is usually too narrow, so it needn't be nearer the real one than the gap without."], "caution": "Some of these results are doubtful; see the notes after them.", "values": {"formation_energy_eV_per_atom": -0.849, "energy_above_hull_meV_per_atom": 19, "cohesive_energy_eV_per_atom": 5.79, "band_gap_eV": 1.06, "gap_is_direct": false, "least_direct_gap_eV": 1.22, "density_g_per_cm3": 12.02, "volume_Å3_per_atom": 19.61, "magnetic_order": "none", "formation_energy_with_spin_orbit_eV_per_atom": -0.845, "band_gap_with_spin_orbit_eV": 0.96, "least_direct_gap_with_spin_orbit_eV": 1.11, "dimensions_of_bonding": 3, "is_polar": true, "nearest_neighbours_Å": {"Co–Sb": 2.59, "Hf–Co": 2.6, "Ir–Sb": 2.69}, "neighbours": {"Hf1": "4 Co (1 at 2.63, 2 at 2.66 and 1 at 2.67 Å) and 6 Sb (1 at 3.01 and 5 at 3.03 Å)", "Hf2, Hf5 and Hf8": "2 Co at 2.63 to 2.65 Å, 2 Ir at 2.70 to 2.75 Å and 6 Sb at 2.98 to 3.23 Å", "Hf3, Hf4 and Hf6": "1 Co at 2.60 to 2.63 Å, 3 Ir at 2.69 to 2.74 Å and 6 Sb at 3.04 to 3.21 Å", "Hf7": "3 Co at 2.65 Å, 1 Ir at 2.69 Å and 6 Sb at 3.01 to 3.14 Å", "Co1, Co2, Co3 and Co4": "4 Sb at 2.59 to 2.66 Å and 4 Hf at 2.60 to 2.67 Å", "Ir1, Ir2, Ir3 and Ir4": "4 Sb at 2.69 to 2.74 Å and 4 Hf at 2.69 to 2.75 Å", "Sb1": "1 Co at 2.63 Å, 3 Ir (2 at 2.70 and 1 at 2.71 Å) and 6 Hf (1 at 3.04, 2 at 3.05 and 3 at 3.18 Å)", "Sb2 and Sb8": "3 Co at 2.64 to 2.66 Å, 1 Ir at 2.73 to 2.74 Å and 6 Hf at 3.01 to 3.10 Å", "Sb3, Sb4 and Sb6": "2 Co at 2.59 to 2.64 Å, 2 Ir at 2.71 to 2.72 Å and 6 Hf at 2.98 to 3.23 Å", "Sb5": "3 Co (1 at 2.59 and 2 at 2.65 Å), 1 Ir at 2.72 Å and 6 Hf at 3.00 to 3.14 Å", "Sb7": "4 Ir (3 at 2.69 and 1 at 2.71 Å) and 6 Hf at 3.12 to 3.16 Å"}, "lowest_mixture_of_other_formulas": [{"formula": "HfCoSb", "space_group": "F-43m", "share_of_atoms": 0.5, "formation_energy_eV_per_atom": -0.693, "structure_is_from": "OQMD"}, {"formula": "HfIrSb", "space_group": "F-43m", "share_of_atoms": 0.5, "formation_energy_eV_per_atom": -1.045, "structure_is_from": "OQMD"}], "energy_above_that_mixture_meV_per_atom": 19}, "structure": {"cell": {"a": 7.57, "b": 4.362, "c": 14.467, "beta": 99.87}, "sites": [["Hf", "1a", 0, 0, 0], ["Hf", "1a", 0.2432, 0, 0.751], ["Hf", "1a", 0.4921, 0, 0.5025], ["Hf", "1a", 0.7464, 0, 0.2433], ["Hf", "1b", 0.0041, 0.5, 0.5034], ["Hf", "1b", 0.2451, 0.5, 0.2434], ["Hf", "1b", 0.5001, 0.5, 0.0033], ["Hf", "1b", 0.7569, 0.5, 0.755], ["Co", "1a", 0.1851, 0, 0.565], ["Co", "1a", 0.6869, 0, 0.061], ["Co", "1a", 0.9389, 0, 0.8158], ["Co", "1b", 0.1853, 0.5, 0.0604], ["Ir", "1a", 0.4335, 0, 0.31], ["Ir", "1b", 0.4369, 0.5, 0.8148], ["Ir", "1b", 0.6867, 0.5, 0.5655], ["Ir", "1b", 0.9354, 0.5, 0.3107], ["Sb", "1a", 0.1236, 0, 0.3802], ["Sb", "1a", 0.3707, 0, 0.1182], ["Sb", "1a", 0.6342, 0, 0.8793], ["Sb", "1a", 0.8827, 0, 0.6305], ["Sb", "1b", 0.1183, 0.5, 0.8784], ["Sb", "1b", 0.3649, 0.5, 0.6249], ["Sb", "1b", 0.6232, 0.5, 0.3754], ["Sb", "1b", 0.8724, 0.5, 0.1182]], "relaxed_in": "r²SCAN", "before_relaxation": {"source": "a calculated one from the Open Quantum Materials Database", "space_group": "Pm", "cell": {"a": 7.604, "b": 4.382, "c": 14.537, "beta": 99.87}, "sites": [["Hf", "1a", 0, 0, 0], ["Hf", "1a", 0.2437, 0, 0.7512], ["Hf", "1a", 0.4934, 0, 0.5024], ["Hf", "1a", 0.7471, 0, 0.2433], ["Hf", "1b", 0.0045, 0.5, 0.5033], ["Hf", "1b", 0.2457, 0.5, 0.2434], ["Hf", "1b", 0.4998, 0.5, 0.003], ["Hf", "1b", 0.7564, 0.5, 0.7548], ["Co", "1a", 0.1859, 0, 0.5649], ["Co", "1a", 0.6869, 0, 0.0611], ["Co", "1a", 0.9388, 0, 0.8156], ["Co", "1b", 0.1851, 0.5, 0.0603], ["Ir", "1a", 0.4343, 0, 0.3099], ["Ir", "1b", 0.4367, 0.5, 0.8148], ["Ir", "1b", 0.6874, 0.5, 0.5654], ["Ir", "1b", 0.9362, 0.5, 0.3105], ["Sb", "1a", 0.1246, 0, 0.3802], ["Sb", "1a", 0.3708, 0, 0.118], ["Sb", "1a", 0.6344, 0, 0.8793], ["Sb", "1a", 0.8836, 0, 0.6305], ["Sb", "1b", 0.1177, 0.5, 0.8782], ["Sb", "1b", 0.3653, 0.5, 0.6248], ["Sb", "1b", 0.6239, 0.5, 0.3753], ["Sb", "1b", 0.8723, 0.5, 0.118]]}}, "notes_on_the_results": {"notes": ["The formation energy is relative to hcp Hf, ferromagnetic fcc Co (lower in r²SCAN than its usual form), fcc Ir and rhombohedral Sb.", "No moments survive from a start with parallel spins.", "The band gap is indirect, from Γ to the zone-boundary point k = (0.5, 0.5, −0.5). The least direct gap lies at Γ. Here k is in the reciprocal axes of the conventional cell.", "Its band edges weren't searched for again with spin–orbit coupling, so its gap with that may be too wide.", "Without spin–orbit coupling, a narrow gap in r²SCAN of a compound of Sb, Te, Hg or Tl can be too wide as well as too narrow."]}, "run_times": {"relaxation_and_ground_state": ["The learned potential PET-OMat, first guess at the structure, which DFT may not use (24 atoms): 10 s on 4 vCPUs (AMD EPYC).", "r²SCAN single point, 2 runs (24 atoms): 23 s (80 k-points) and 42 s (24 k-points, spin-polarised) on 16 vCPUs (AMD EPYC).", "r²SCAN single point (24 atoms, 12 k-points): 21 s on 4 vCPUs (AMD EPYC).", "r²SCAN relaxation (24 atoms, 24 k-points, 5 steps): 26 s on 16 vCPUs (Intel Xeon).", "r²SCAN single point with band energies, 2 runs (24 atoms, 24 k-points): 27 s (bands at 27 k-points) and 36 s (bands at 73 k-points) on 16 vCPUs (AMD EPYC).", "r²SCAN+SOC single point with band energies (24 atoms, 12 k-points, bands at 12 k-points): 69 s on 16 vCPUs (AMD EPYC).", "Together these used 62 vCPU-minutes."]}}